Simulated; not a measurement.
{"formula": "CsI", "space_group": "Pm-3m", "property": "the thermal expansion, the Grüneisen parameter, and the volume and bulk modulus when warm", "method": {"name": "quasi-harmonic phonons, starting from the crystal as relaxed in r²SCAN+rVV10", "program": "The DFT code; the learned potential PET-OMAD; the learned potential PET-MAD; the learned potential PET-OMat", "settings": {"functional": "r2SCAN", "axes": false}, "run_in": "r²SCAN+rVV10", "by_quantity": ["bulk modulus: r²SCAN+rVV10, Reuss's bound at 300 K", "Grüneisen parameter, linear thermal expansion: r²SCAN+rVV10, quasi-harmonic to first order, at 300 K", "heat capacity: r²SCAN+rVV10, quasi-harmonic to first order, at constant pressure, with the electrons' part, if any, at 300 K"], "in_general": "Phonons at a few wavevectors are calculated with the crystal pulled and pushed, after relaxing it in the chosen functional. Grüneisen's relation gives the expansion, at the volume of 0 K. Further anharmonicity and magnetic disorder are left out. For 50 simple crystals at 300 K, PBEsol and r²SCAN were typically 5–10% off measurement, and one time in ten a quarter off (Adachi, 2009; Corruccini and Gniewek, 1961; others). The DFT code gives the forces and stresses. Our own scripts take the compliance and the phonons by finite differences, and sum over the modes. Learned potentials, on structures that they relaxed, usually guide the choice of wavevectors and swelling.", "caveats": ["Learned potentials only chose its wavevectors and screened its stability.", "Here the full approximation takes each frequency as a straight line in the strain. In our test on seven cubic crystals, a fifth to a third of its rise over the first-order value came from that simplification.", "This first-order formula was chosen here over the full quasi-harmonic one because it matched measured expansions better, and this crystal may have been among those compared."]}, "caution": "Some of these results are doubtful; see the notes after them.", "values": {"mean_linear_thermal_expansion_at_300_K_by_r²SCAN+rVV10_in_10⁻⁶/K": 40.2, "mean_linear_thermal_expansion_from_300_to_1000_K_by_r²SCAN+rVV10_in_10⁻⁶/K": null, "mean_Grüneisen_parameter_at_300_K_by_r²SCAN+rVV10": 1.95, "thermal_pressure_coefficient_at_300_K_by_r²SCAN+rVV10_in_MPa/K": 1.71, "Reuss_bulk_modulus_at_300_K_by_r²SCAN+rVV10_in_GPa": "12.2 (and 14.5 at 0 K without vibrations)", "heat_capacity_at_constant_pressure_at_300_K_by_r²SCAN+rVV10_in_J/(K·mol_of_atoms)": 26.5, "volume_at_300_K_with_vibrations_by_r²SCAN+rVV10_in_Å³_per_atom": "48.42 (and 46.68 without them)", "mean_linear_thermal_expansion_at_300_K_in_the_full_quasi-harmonic_approximation_by_r²SCAN+rVV10_in_10⁻⁶/K": null, "share_of_the_positive_part_of_the_expansion_at_300_K_that_modes_with_a_negative_Grüneisen_parameter_cancel_by_r²SCAN+rVV10_in_%": 0}, "structure": {"cell": {"a": 4.537}, "sites": [["Cs", "1a", 0, 0, 0], ["I", "1b", 0.5, 0.5, 0.5]], "relaxed_in": "r²SCAN+rVV10", "starting_structure": "a measured one from the Crystallography Open Database"}, "notes_on_the_results": {"notes": ["Thermal expansion, quasi-harmonic to first order, in the DFT code with r²SCAN+rVV10. The phonons are frozen waves at 5 special wavevectors, in supercells of up to 8 atoms, with the crystal pulled and pushed by up to 0.8%. The wavevectors were chosen by the learned potentials PET-OMAD and PET-MAD, which give 54.2 and 45.3 × 10⁻⁶/K for the mean coefficient, on structures that the potentials relaxed and DFT didn't. In our tests such a set typically missed a denser one's mean coefficient by 1%, and one time in ten by 4%.", "At 300 K the mean linear coefficient is 40.2 × 10⁻⁶/K. The mean coefficient is 38.3 at 100 K, 39.9 at 200 K and 40.3 at 400 K. By 500 K its mean length has changed by over 1.7%, beyond which this first-order theory isn't trusted. At face value, and if the crystal stays solid, it gives 40.3 at 500 K, 40.4 at 700 K, 40.4 at 1000 K, 40.4 at 1300 K and an average of 40.3 from 300 to 1000 K, which isn't counted as a result. The modes and the stiffness are kept as at 0 K, so a real crystal's coefficient usually rises further when hot.", "At 300 K the coefficient is the mean Grüneisen parameter, 1.95, times the heat capacity, 0.88 J/(K cm³), over three times the bulk modulus, 14.2 GPa by Reuss's bound, all at the volume that zero-point motion gives at 0 K. The first two multiply to the thermal pressure coefficient, by which the pressure rises at fixed volume: 1.71 MPa/K. The full quasi-harmonic approximation, which lets the crystal soften as it swells, gives 58.4 × 10⁻⁶/K, which differs by over 15%, and so isn't counted as a result. In our test on alkali halides it was, in PBEsol, 30 to 60% above measurement, and in r²SCAN 10 to 25%, while the first-order value was within 10% in both. Here the full approximation takes each frequency as a straight line in the strain. In our test on seven cubic crystals, a fifth to a third of its rise over the first-order value came from that simplification.", "The lowest third of the modes, at 39 cm⁻¹ on average and with 62% of their kinetic energy on Cs, have a Grüneisen parameter of 1.83, and add 12.7 × 10⁻⁶/K to the mean coefficient. For the middle third (53 cm⁻¹, 52% on I) those are 1.86 and 12.8, and for the highest (70 cm⁻¹, 60% on I) 2.15 and 14.7. In our test, a finer set of wavevectors typically moved such a parameter by under 0.1, but by up to 0.4, and a frequency by up to 6%. No mode at these wavevectors has a negative Grüneisen parameter.", "Zero-point motion changes the static crystal's volume by +0.47%, and warming to 300 K by a further +3.23%, which makes 48.42 Å³ per atom. That takes the bulk modulus from the static crystal's 14.5 GPa to 12.2. The heat capacity at 300 K is 24.8 J/(K·mol of atoms) at constant volume, and 26.5 at constant pressure.", "The calculated modes' frequencies follow, in cm⁻¹ at the volume of 0 K, with each one's Grüneisen parameter under an even pressure in brackets. At q = (1/4, 0, 0), which stands for 12.5% of the zone: 2 × 25 (2.75), 42 (1.36), 2 × 60 (2.62), 87 (1.39). At q = (1/4, 1/4, 0), which stands for 25.0% of the zone: 31 (0.10), 31 (2.79), 54 (2.29), 56 (2.66), 70 (2.52), 72 (1.18). At q = (1/2, 1/4, 0), which stands for 25.0% of the zone: 42 (2.78), 45 (1.22), 47 (2.74), 50 (0.82), 69 (2.31), 72 (2.11). At q = (1/2, 1/4, 1/4), which stands for 25.0% of the zone: 44 (1.15), 47 (0.74), 50 (2.21), 58 (2.17), 67 (2.48), 70 (2.23). At q = (1/2, 1/2, 1/4), which stands for 12.5% of the zone: 2 × 47 (0.92), 49 (2.21), 57 (2.17), 2 × 71 (2.34). Here q is in the reciprocal axes of the conventional cell.", "In DFT the crystal is stable at the wavevectors that were calculated, near the volume that zero-point motion gives it, and hasn't been tested elsewhere. It is stable throughout the zone in the learned potentials PET-OMAD, PET-MAD and PET-OMat, on structures that the potentials relaxed and DFT didn't. Left out are defects, melting and other changes of phase, and any anharmonicity beyond the modes' shift with strain."], "on_the_method": {"caveats": ["The wavevectors were chosen by the learned potentials PET-OMAD and PET-MAD, which give 54.2 and 45.3 × 10⁻⁶/K for the mean coefficient, on structures that the potentials relaxed and DFT didn't. In our tests such a set typically missed a denser one's mean coefficient by 1%, and one time in ten by 4%.", "The full quasi-harmonic approximation, which lets the crystal soften as it swells and here, as a simplification, takes each frequency as a straight line in the strain, gives 58.4 × 10⁻⁶/K, which differs by over 15%, and so isn't counted as a result. In our test on alkali halides it was, in PBEsol, 30 to 60% above measurement, and in r²SCAN 10 to 25%, while the first-order value was within 10% in both.", "For the middle third (53 cm⁻¹, 52% on I) those are 1.86 and 12.8, and for the highest (70 cm⁻¹, 60% on I) 2.15 and 14.7. In our test, a finer set of wavevectors typically moved such a parameter by under 0.1, but by up to 0.4, and a frequency by up to 6%."]}}, "run_times": {"this_calculation": ["The learned potential PET-OMAD, relaxation, and quasi-harmonic phonons in supercells (2-atom unit cell): 19 s on 4 vCPUs (AMD EPYC).", "The learned potential PET-MAD, relaxation, and quasi-harmonic phonons in supercells (2-atom unit cell): 22 s on 4 vCPUs (AMD EPYC).", "The learned potential PET-OMat, relaxation, and quasi-harmonic phonons in supercells (2-atom unit cell): 22 s on 4 vCPUs (AMD EPYC).", "r²SCAN+rVV10 single point, 16 runs: from 5 s (2 atoms, 256 k-points) to 2.7 min (8 atoms, 24 k-points) on 4 vCPUs (Intel Xeon), summing to 24 min.", "Together these used 1.7 vCPU-hours."]}}